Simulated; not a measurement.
{"material": "Au₂Ga with Co on 5 of 16 Au sites", "family": "alloyed compounds of solder joints and wire bonds", "design": {"compound": "Au2Ga", "pad_additive": "Co", "pad_percent": 30, "solder_additive": "none", "solder_percent": 40}, "method": "r²SCAN with PAW at 550 eV and 0.25 eV of Methfessel–Paxton smearing, on a k-mesh that stands for a block about 54 Å wide (80 Å for cells of up to eight atoms). The cell and atoms are relaxed within their starting symmetry, from a measured structure or a listed one that a learned potential may have relaxed. Additives sit where the learned potential PET-MAD, by relaxing candidates, finds them lowest. The elements and rivals were relaxed beforehand in the same way. Where a crystal has no moments and its bands overlap by under 0.4 eV, its gap is given too, in r²SCAN and HSE06, without spin–orbit coupling.", "check_against_measurements": {"summary": "For plain compounds the change of volume passed its check against diffraction, where differences between two missed by 1.6 percentage points (root mean square, 106 crystals), or 2.1 for those of Fe and Co (19). So did an additive's effect on it in alloys without Fe or Co, missing by 0.8 in 10 series. The heat was compared with calorimetry on 52 crystals, and on 11 additions, whose effects it missed by 3.7 kJ for each mole of atoms, against a bar of 2.5, and the energy above rivals is unchecked.", "properties": {"change of volume": {"bar": "missed, with an error in an additive's effect of 1.01 percentage points in alloys with Fe or Co, the only ones that missed, against a bar of 1 and 1.7 for predicting no change", "least_change_taken_as_resolved": "2.2 percentage points"}, "heat of reaction": {"bar": "missed, with an error in a change of 11 kJ for each mole of atoms, against a bar of 8 and 27 for predicting no change", "least_change_taken_as_resolved": "11.1 kJ/mol of atoms"}}}, "no_result": "The electrons did not reach self-consistency.", "run_times": ["search of arrangements with the learned potential PET-MAD (24 atoms): 146 s on 16 vCPUs (AMD EPYC).", "a step, with no result: 5,227 s on 16 vCPUs (Intel Xeon)."]}